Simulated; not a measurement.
{"formula": "BaLa5Cr5TiO18", "space_group": "P3", "property": "magnetic ground state among collinear orders", "method": {"name": "r²SCAN+U (U = 1 eV on Cr and 1.4 eV on Ti)", "program": "dft", "known_error": "On oxides and halides with a U in our tests, it told rightly whether a magnet has a net moment or is an antiferromagnet in 158 of 184, missed measured ordered moments by 0.3 μB on average, and gave an order to 10 of 11 that really have none. Its competing phases and elements may have used any of our builds. Put on one zero, their energies agreed within 0.13 meV per atom in nine of ten, but about one magnetic run in fifty ended in another state."}, "notes": ["The moments are spins alone, and a site's is that within a sphere whose radius is about 0.4 of its atom's shortest bond.", "A label such as Cr5 counts that element's sites, in the structure's order.", "In our tests on oxides, the gap in r²SCAN with a U missed measured ones by 0.5 eV on average, and was about as often too wide as too narrow."], "caution": "Some of these results are doubtful; see the notes after them.", "structure": {"cell": {"a": 5.551, "c": 26.812}, "sites": [["Ba", "1a", 0, 0, 0], ["Ba", "1b", "1/3", "2/3", 0.1711], ["La", "1a", 0, 0, 0.2569], ["La", "1a", 0, 0, 0.5044], ["La", "1a", 0, 0, 0.7518], ["La", "1b", "1/3", "2/3", 0.4221], ["La", "1b", "1/3", "2/3", 0.6694], ["La", "1b", "1/3", "2/3", 0.915], ["La", "1c", "2/3", "1/3", 0.0838], ["La", "1c", "2/3", "1/3", 0.3394], ["La", "1c", "2/3", "1/3", 0.587], ["La", "1c", "2/3", "1/3", 0.8352], ["Cr", "1a", 0, 0, 0.129], ["Cr", "1a", 0, 0, 0.3804], ["Cr", "1a", 0, 0, 0.6278], ["Cr", "1a", 0, 0, 0.8756], ["Cr", "1b", "1/3", "2/3", 0.2979], ["Cr", "1b", "1/3", "2/3", 0.5454], ["Cr", "1b", "1/3", "2/3", 0.7926], ["Cr", "1c", "2/3", "1/3", 0.4629], ["Cr", "1c", "2/3", "1/3", 0.7104], ["Cr", "1c", "2/3", "1/3", 0.9588], ["Ti", "1b", "1/3", "2/3", 0.0434], ["Ti", "1c", "2/3", "1/3", 0.2123], ["O", "3d", 0.0005, 0.4376, 0.5039], ["O", "3d", 0.0008, 0.563, 0.7512], ["O", "3d", 0.1036, 0.7707, 0.5864], ["O", "3d", 0.1065, 0.3321, 0.3387], ["O", "3d", 0.1076, 0.3343, 0.8342], ["O", "3d", 0.1203, 0.7852, 0.0867], ["O", "3d", 0.3334, 0.2291, 0.4215], ["O", "3d", 0.3336, 0.1041, 0.6689], ["O", "3d", 0.3349, 0.1456, 0.1727], ["O", "3d", 0.3428, 0.2304, 0.915], ["O", "3d", 0.4498, 0.4394, 0.258], ["O", "3d", 0.4777, 0.0002, 0.0031]], "relaxed_in": "r²SCAN+U (U = 1 eV on Cr and 1.4 eV on Ti)", "starting_structure": "a calculated one from the Materials Project"}, "values": {"magnetic_order": "ferrimagnetic", "kind_of_order_is_decided_in_this_method": true, "net_moment_μB_per_formula_unit": 0.0, "site_moments_μB": {"Cr5": 2.37, "Cr2": -2.37, "Cr1": -2.38, "Cr3": 2.37, "Cr4": -2.37, "Cr8": 2.37, "Cr10": 2.37, "Cr9": -2.37, "Cr7": 2.37, "Cr6": -2.37}, "list_of_orders": [{"order": "the ground state's order (spins opposed in all of the Cr7–Cr9 pairs at 3.90 Å, all of the Cr2–Cr8 pairs at 3.90 Å, all of the Cr3–Cr6 pairs at 3.90 Å, all of the Cr3–Cr9 pairs at 3.90 Å, all of the Cr10–Cr4 pairs at 3.91 Å, all of the Cr1–Cr5 pairs at 5.54 Å and all of the Cr1–Cr10 pairs at 5.57 Å)", "energy_meV_per_magnetic_atom": -53}, {"order": "spins opposed in all of the Cr7–Cr9 pairs at 3.90 Å, all of the Cr2–Cr8 pairs at 3.90 Å, all of the Cr3–Cr6 pairs at 3.90 Å, all of the Cr3–Cr9 pairs at 3.90 Å, all of the Cr10–Cr4 pairs at 3.91 Å, none of the Cr1–Cr5 pairs at 5.54 Å and all of the Cr1–Cr10 pairs at 5.57 Å", "energy_meV_per_magnetic_atom": -52}, {"order": "spins opposed in all of the Cr7–Cr9 pairs at 3.90 Å, all of the Cr2–Cr8 pairs at 3.90 Å, all of the Cr3–Cr6 pairs at 3.90 Å, all of the Cr3–Cr9 pairs at 3.90 Å, all of the Cr10–Cr4 pairs at 3.91 Å, all of the Cr1–Cr5 pairs at 5.54 Å and none of the Cr1–Cr10 pairs at 5.57 Å", "energy_meV_per_magnetic_atom": -52}, {"order": "parallel spins", "energy_meV_per_magnetic_atom": 0}]}, "ground_state": {"method": "r²SCAN+U", "program": "dft", "energy_above_hull_meV_per_atom": 10}, "notes_on_the_results": {"notes": ["By their coarse meshes of k-points, the list's energies can be several meV off.", "The crystal's relaxation began in space group P1 with 60 atoms in the primitive cell, and ended within 0.03 Å of the higher symmetry of space group P3.", "Its opposed Cr moments are equal, as in an antiferromagnet, and it counts as ferrimagnetic only because no symmetry relates their sites. Spins are opposed in all of the Cr7–Cr9 pairs at 3.89 Å and in all of the Cr2–Cr5 pairs at 3.89 Å. The pairs that O bridges at over 140° are Cr–O–Cr at 3.90 Å (160 to 161°), all opposed.", "This is the lowest state found from 58 collinear starts. The list's distances and energies, per Cr, are from rougher runs with fewer k-points, on the structure relaxed from parallel spins. With the two compared states relaxed and with the full k-points, this state lies 55 meV per Cr below parallel spins. The list leaves out further states, from −51 up."]}}